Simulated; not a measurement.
{"formula": "PdSeS", "space_group": "P2_12_12_1", "property": "band gap under pressure", "method": {"name": "r²SCAN+rVV10, from cells of slightly less and more volume with the shape and atoms relaxed, at 0 K", "program": "dft", "known_error": "In our tests of r²SCAN on nine mostly stiff crystals without moments, the gap's dE/d ln V was on average 1.0 eV from the measured one and its dE/dP 7 meV per GPa, though a soft crystal's error per GPa can be many times that."}, "notes": ["Its molecules, chains or layers are only weakly bound to one another, so the modulus, and any slope per GPa, is rough."], "caution": "The crystal's structure or ground state is in some doubt; see the notes after the results.", "values": {"gap_slope_with_pressure_meV_per_GPa": -185, "gap_slope_with_log_volume_eV": 6.17, "least_direct_gap_slope_with_log_volume_eV": 4.12, "hydrostatic_bulk_modulus_GPa": 33.4}, "structure": {"cell": {"a": 5.621, "b": 5.73, "c": 7.647}, "sites": [["Pd", "4a", 0.0207, 0.0075, 0.4997], ["Se", "4a", 0.1239, 0.6139, 0.4061], ["S", "4a", 0.0933, 0.8838, 0.9177]], "relaxed_in": "r²SCAN+rVV10", "starting_structure": "a calculated one from the Materials Project"}, "ground_state": {"method": "r²SCAN+rVV10", "program": "dft", "energy_above_hull_meV_per_atom": 14, "band_gap_eV": 0.12, "magnetic_order": "none"}, "notes_on_the_results": {"notes": ["With 1% less and more volume (steps of 0.01 in ln V), and the shape and atoms relaxed, the pressure changes by +0.34 and −0.32 GPa, which is a bulk modulus of 33.4 GPa. Each 1% of volume changes a by 0.02%, b by 0.05% and c by 0.93%.", "The r²SCAN+rVV10 gap changes by −63 meV when squeezed and by +61 meV when stretched, so dE/d ln V is 6.17 eV and dE/dP is −185.0 meV per GPa.", "The least direct gap changes by −42 meV when squeezed and by +40 meV when stretched, so its dE/d ln V is 4.12 eV and its dE/dP is −123.5 meV per GPa.", "The remaining notes are on the crystal's structure and ground state.", "In r²SCAN+rVV10, a gap as narrow as this crystal's is often half the real one, or less."]}, "run_times": {"this_property": ["r²SCAN+rVV10 relaxation in a fixed cell, 6 runs (12 atoms, 150 k-points): from 12 s (1 step) to 25 s (4 steps) on 16 vCPUs (AMD EPYC), summing to 2.0 min.", "r²SCAN+rVV10 single point with band energies, 3 runs (12 atoms, 96 k-points, bands at 118 k-points): 13 to 20 s each on 16 vCPUs (AMD EPYC), summing to 49 s.", "Together these used 46 vCPU-minutes."]}}